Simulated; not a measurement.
{"formula": "NbO(PO4)", "space_group": "P4/n", "property": "band gap under pressure", "method": {"name": "r²SCAN, from cells of slightly less and more volume with the shape and atoms relaxed, at 0 K", "program": "dft", "known_error": "In our tests of r²SCAN on nine mostly stiff crystals without moments, the gap's dE/d ln V was on average 1.0 eV from the measured one and its dE/dP 7 meV per GPa, though a soft crystal's error per GPa can be many times that."}, "notes": ["The remaining notes are on the crystal's structure and ground state.", "In a wide-gap oxide of Ti, V, Nb, Ta, Mo or W, the gap in r²SCAN is typically 0 to 15% below the measured edge of absorption, by our tests."], "caution": "Some of these results are doubtful; see the notes after them.", "values": {"gap_slope_with_pressure_meV_per_GPa": null, "gap_slope_with_log_volume_eV": null, "least_direct_gap_slope_with_log_volume_eV": null, "hydrostatic_bulk_modulus_GPa": null}, "structure": {"origin_choice": 2, "cell": {"a": 6.419, "c": 4.103}, "sites": [["Nb", "2c", 0.25, 0.25, 0.2813], ["P", "2a", 0.25, 0.75, 0], ["O", "2c", 0.25, 0.25, 0.7098], ["O", "8g", 0.0561, 0.7302, 0.786]], "relaxed_in": "r²SCAN", "starting_structure": "a measured one from the Crystallography Open Database"}, "ground_state": {"method": "r²SCAN", "program": "dft", "energy_above_hull_meV_per_atom": 0, "band_gap_eV": 3.82, "magnetic_order": "none"}, "notes_on_the_results": {"notes": ["Under pressure the structure rearranges, with atoms moving by up to 0.13 Å, so the numbers that follow may be far off, and don't count as results. With 2% less and more volume (steps of 0.02 in ln V), and the shape and atoms relaxed, the pressure changes by +1.25 and −1.37 GPa, which is a bulk modulus of 65.6 GPa. Each 1% of volume changes a by 0.26% and c by 0.48%. The r²SCAN gap changes by +54 meV when squeezed and by −102 meV when stretched. Those make no single slope. The squeezed side alone gives a dE/d ln V of −2.70 eV and the stretched side −5.12, and neither counts as a result. The least direct gap changes by +8 meV when squeezed and by −66 meV when stretched. Those make no single slope. The squeezed side alone gives a dE/d ln V of −0.42 eV and the stretched side −3.31, and neither counts as a result."]}, "run_times": {"this_property": ["r²SCAN relaxation in a fixed cell, 7 runs (14 atoms, 216 k-points): from 5 s (1 step) to 16 s (9 steps) on 16 vCPUs (AMD EPYC), summing to 87 s.", "r²SCAN single point with band energies, 3 runs (14 atoms): from 8 s (54 k-points, bands at 27 k-points) to 9 s (54 k-points, bands at 28 k-points) on 4 vCPUs (AMD EPYC), summing to 25 s.", "Together these used 25 vCPU-minutes."]}}